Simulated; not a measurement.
{"formula": "GeAsSe", "space_group": "C2/m", "property": "band gap", "method": {"name": "HSE06, without phonons or spin–orbit coupling, but for the values that name the coupling", "program": "dft", "known_error": "In our tests on 150 semiconductors to which it gave 1 to 4 eV, HSE06 missed the measured gap by 0.3 eV on average, and was up to about 1 eV too narrow in ionic ones."}, "notes": ["HSE06's band edges were sought on its k-mesh, at points where the ground state's bands lie at or near their edges, and where its own levels pointed to a narrower gap. So a place that symmetry doesn't fix is usually taken from those bands, and is only rough.", "Coordinates of k are in the reciprocal axes of the conventional cell."], "caution": "The crystal's structure or ground state is in some doubt; see the notes after the results.", "structure": {"cell": {"a": 11.511, "b": 3.84, "c": 6.773, "beta": 93.78}, "sites": [["Ge", "4i", 0.0514, 0, 0.2916], ["As", "4i", 0.4003, 0, 0.9192], ["Se", "4i", 0.1454, 0, 0.6151]], "relaxed_in": "r²SCAN+rVV10", "starting_structure": "a calculated one from the Alexandria database"}, "values": {"band_gap_eV": 1.07, "gap_type": "indirect", "valence_top_at": "zone-boundary point k = (1, 0, −0.5)", "conduction_bottom_at": "near k = (0.62, 0, 0.21)", "least_direct_gap_eV": 1.2, "least_direct_gap_at": "near k = (0.62, 0, 0.21)", "band_gap_with_spin_orbit_eV": 1.07}, "ground_state": {"method": "r²SCAN+rVV10", "program": "dft", "energy_above_hull_meV_per_atom": 59, "band_gap_eV": 0.65, "magnetic_order": "none"}, "notes_on_the_results": {"notes": ["Spin–orbit coupling doesn't change the gap in r²SCAN on this structure, and so is taken not to change HSE06's.", "The remaining notes are on the crystal's structure and ground state.", "The crystal lies 59 meV per atom above another structure of this formula, a measured one (COD 1524563) in space group Pnna."]}, "run_times": {"this_property": ["HSE06 single point with band energies (6 atoms, 108 k-points, bands at 8 k-points): 23 s on 16 vCPUs (AMD EPYC).", "r²SCAN single point, 2 runs (6 atoms): 5 s (60 k-points) and 12 s (288 k-points) on 4 vCPUs (AMD EPYC).", "r²SCAN single point with band energies (6 atoms, 162 k-points, bands at 235 k-points): 8 s on 16 vCPUs (AMD EPYC).", "r²SCAN single point with band energies, 2 runs (6 atoms, 162 k-points): 8 s (bands at 15 k-points) and 12 s (bands at 50 k-points) on 4 vCPUs (AMD EPYC).", "r²SCAN+SOC single point with band energies (6 atoms, 108 k-points, with a search for the band edges over many further k-points): 16 s on 16 vCPUs (AMD EPYC).", "Together these used 15 vCPU-minutes.", "Of these, the runs added for a study of the band edges with spin–orbit coupling (methods run: r²SCAN, r²SCAN+SOC) used 8.9 vCPU-minutes.", "A calculation may also rest on runs that weren't added for it."]}}